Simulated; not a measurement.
{"formula": "Mg2Ge", "space_group": "Fm-3m", "property": "point defect", "of": {"defect": "Pm on Mg's site"}, "method": {"name": "HSE06 supercell at one k-point, with the atoms held where r²SCAN left them after a search in PBEsol, and corrected for its size, with the 4f electrons of Pm held in the core, as many as Pm³⁺ has", "program": "VASP 6.6.1, with our DFT code for the band gap and the permittivities, and pydefect 0.10.1 for the correction", "known_error": "This sort of defect wasn't checked systematically, but donors' levels deeper than 0.1 eV were 0.3 eV from measured ones on average, and anion vacancies' 0.5 eV; any level at which the 4f shell of Pm gains or loses an electron is missing, and so is any charge that needs one."}, "notes": ["Charges from +1 to −1 were calculated, in a supercell of 48 atoms whose images lie 11.0 Å apart. There, at one mean-value k-point, away from Γ, VASP relaxed nine defect structures with PBEsol, and then, with r²SCAN, the best at each charge that the defect held. A relaxation stops, often at its first step in the second functional, once it is predicted to gain under 4 meV more in the first or 8 meV in the second, and that gain is counted. One that runs out of steps may have up to 50 meV left. The size correction (after Kumagai and Oba) uses a static permittivity of 19.6.", "Only the nearest neighbours are listed, so longer bonds may be left out.", "A shallow level's depth isn't the hybrid's own, since the model takes its mass and permittivity from the study in r²SCAN."], "caution": "Some of these results are doubtful; see the notes after them.", "structure": {"cell": {"a": 6.367}, "sites": [["Mg", "8c", 0.25, 0.25, 0.25], ["Ge", "4a", 0, 0, 0]], "relaxed_in": "r²SCAN", "starting_structure": "a measured one from the Crystallography Open Database"}, "values": {"host_band_gap_eV": 0.51, "stable_charges": [1, 0], "transition_levels": [{"charges": "+1/0", "above_valence_band_eV": 0.51, "below_conduction_band_eV": 0.0, "kind": "shallow donor"}]}, "ground_state": {"method": "r²SCAN", "program": "our DFT code", "energy_above_hull_meV_per_atom": 0, "magnetic_order": "none"}, "notes_on_the_results": {"notes": ["VASP then ran HSE06 on three of the defect's structures and on the perfect cell, with the atoms held. Those are the states that were stable in r²SCAN or might become so, and the hybrid hasn't tested any other charge. The valence-band top is the perfect cell's highest level, moved by r²SCAN's step from its k-point to the true top, and the gap of 0.5 eV is HSE06's by our DFT code.", "As the Fermi level rises through the gap, the defect's charge goes from +1 to 0. (+1/0) is shallow: no deeper state of its electron was found, and a hydrogen-like model with a calculated band mass of 0.26 free-electron masses binds it by under 0.01 eV. No negative state was found to be stable in the gap (though the crossing (+1/−1) lies only 0.17 eV inside the conduction band).", "Counting from the valence-band top, the study from r²SCAN's energies, in the same gap, has (+1/0) shallow, under 0.01 eV from the conduction-band bottom by a hydrogen-like model.", "At a charge of +1, it has 4 Ge at 2.85 Å and 6 Mg at 3.29 Å, where Mg had 4 Ge at 2.76 Å and 6 Mg at 3.18 Å.", "The 4f electrons of Pm are held in the core, so any band edge, level or trapping that they would bring is left out. At a charge of −1 the extra electrons spread widely from each of the search's usual starting structures that settled in PBEsol, whose conduction band lies too low. So four distorted starting structures were relaxed again at a k-point where that band lies 0.61 eV higher. None gave a settled structure with those electrons localised in the gap. A DX centre isn't ruled out.", "The remaining notes are on the crystal's structure and ground state.", "In r²SCAN, a gap as narrow as this crystal's is often half the real one, or less."]}, "run_times": {"this_property": ["Our DFT code, r²SCAN single point (3 atoms, 5×5×5 k-mesh): 3 s on 4 vCPUs (Intel Xeon).", "Our DFT code, HSE06 single point with band energies (3 atoms, 6×6×6 k-mesh, bands at 1 k-point): 9 s on 16 vCPUs (Intel Xeon).", "Our DFT code, r²SCAN single point with band energies (3 atoms, 7×7×7 k-mesh, bands at 4 k-points): 4 s on 4 vCPUs (Intel Xeon).", "Our DFT code, r²SCAN DFPT Γ-point phonons, permittivity and Born charges with their ground state (3 atoms, 6×6×6 k-mesh, 9×9×9 k-mesh for the density and further k-points of its own for the field's response): 27 s on 4 vCPUs (Intel Xeon).", "pydefect, finite-size charge corrections, 11 runs: 1 to 2 s each on 4 vCPUs (AMD EPYC), summing to 21 s.", "Its runs, timed or not, include those on the perfect crystal, and the semilocal search for the defect's structures."]}}